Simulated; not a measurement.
{"formula": "CoSi", "space_group": "P2_13", "property": "the elastic constants, and the bulk, shear and Young's moduli", "method": {"name": "small strains, starting from the crystal as relaxed in r²SCAN+D3", "program": "our DFT code", "run_in": "r²SCAN+D3", "as_run": ["Our DFT code strained the relaxed crystal, in r²SCAN+D3."], "in_general": "The cell is strained slightly along each independent direction, its atoms are relaxed, and the elastic constants are read from the stresses, in the ground state's own method and magnetic order. The moduli are Hill's means for a dense polycrystal at 0 K. They say how a perfect crystal gives at first, and nothing of when it yields or breaks. Our DFT code, VASP or ABINIT gives the forces and stresses, and our own scripts fit the constants to them. Outside our DFT code they also relax the atoms, and they correct VASP's stress for its cutoff."}, "notes": ["Our DFT code strained the relaxed crystal, in r²SCAN+D3."], "values": {"bulk_modulus_in_GPa": 257, "shear_modulus_in_GPa": 139, "Young's_modulus_in_GPa": 354}, "structure": {"cell": {"a": 4.361}, "sites": [["Co", "4a", 0.1038, 0.1038, 0.1038], ["Si", "4a", 0.4063, 0.4063, 0.4063]], "relaxed_in": "r²SCAN+D3", "starting_structure": "a measured one from the Crystallography Open Database"}, "notes_on_the_results": {"notes": ["Elastic constants in GPa (atoms relaxed under strains of about 2%): C₁₁ = 440, C₁₂ = 165, C₄₄ = 141.", "A polycrystal, by Hill's mean: bulk modulus 257 GPa, shear modulus 139 GPa, Young's modulus 354 GPa, Poisson's ratio 0.27."]}, "run_times": {"this_calculation": ["Our DFT code, r²SCAN+D3 relaxation in a fixed cell for the elastic constants, 2 runs (8 atoms, 16×16×16 k-mesh): 3.3 min (5 steps) and 3.5 min (4 steps) on 16 vCPUs."]}}